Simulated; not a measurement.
{"series": "The resistivity of foreign atoms on the Al site of Re2Al", "what_changes": "the foreign element", "about": "These values are gathered from the members' own records, and the series may have further members that aren't given here. A pair of members is compared in the methods that have both. The methods disagree on it if two put it in opposite orders, each by more than any stated margin, and it's otherwise too close to tell if one is within that margin. Signs are counted likewise. A percentage is null where the mean size is within the margin. Agreement between methods doesn't show that they're right.", "quantities": [{"quantity": "the added resistivity in the dilute limit, in µΩ·cm per at.%, as a mean over directions", "methods_and_checks": ["The cold residual resistivity of a lone relaxed defect, by plane-wave PAW DFT, with no spin–orbit coupling. This method passed its lab check on elemental metals. The main method differed from the measured residual resistivities of 67 solutes and vacancies, in 12 elemental metals, by 30% on average, where our limit for passing is 35%. The 6 vacancies were off by a factor of 1.6 on average (5 too high), and the 12 solutes in cobalt by a factor of 1.6 on average (11 too low). The worst was a magnetic solute, too low by a factor of 4.9 in r²SCAN, but within a quarter in three other functionals. The main method differed from 6 less certain values, among them Ru's only two, by a factor of 2.3 on average. We found no measurement for Rh, Ir or a compound."], "members": [{"member": "C bound to a vacancy on the Al site", "note": "Spin–orbit coupling, which these values lack, raises the small cell's by 17%.", "r²SCAN": 16.8, "PBEsol": 16.0, "RPBE": 16.5, "LAK": 18.0}, {"member": "N bound to a vacancy on the Al site", "r²SCAN": 22.8, "PBEsol": 21.7, "RPBE": 22.5, "LAK": 25.5}, {"member": "O bound to a vacancy on the Al site", "r²SCAN": 25.4, "PBEsol": 24.6, "RPBE": 25.4, "LAK": 27.3}], "agreement": {"margin": 0.1, "all methods": {"on_each_member's_sign": {"agree": 3, "disagree": 0}, "on_each_pair's_order": {"agree": 3, "disagree": 0}}, "PBEsol against r²SCAN": {"on_each_member's_sign": {"agree": 3, "disagree": 0}, "on_each_pair's_order": {"agree": 3, "disagree": 0}, "mean_difference": -0.9, "mean_absolute_difference_as_percent_of_the_mean_size": 4.2, "mean_absolute_difference_in_changes_between_members_as_percent_of_their_mean_size": 3.5}, "RPBE against r²SCAN": {"on_each_member's_sign": {"agree": 3, "disagree": 0}, "on_each_pair's_order": {"agree": 3, "disagree": 0}, "mean_difference": -0.2, "mean_absolute_difference_as_percent_of_the_mean_size": 0.9, "mean_absolute_difference_in_changes_between_members_as_percent_of_their_mean_size": 3.5}, "LAK against r²SCAN": {"on_each_member's_sign": {"agree": 3, "disagree": 0}, "on_each_pair's_order": {"agree": 3, "disagree": 0}, "mean_difference": 1.93, "mean_absolute_difference_as_percent_of_the_mean_size": 8.9, "mean_absolute_difference_in_changes_between_members_as_percent_of_their_mean_size": 17.4}}}]}